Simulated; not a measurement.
{"step": "Ti(CH2)Cl3* → TiCl3* + CH2*", "face": "C54-TiSi₂(131)", "about": "Part of a network of reactions for the thermal atomic layer deposition of TiSi2 on itself. The slab was cut from the crystal at rev-vdW-DF2's lattice (a = 4.805, b = 8.267, c = 8.541 Å), and is 7.5 Å thick, with its lowest 50% of atoms held and Si and Ti outermost. In rev-vdW-DF2 its surface energy is 10% above that of the lowest face that was tried, (111), at chemical potentials midway between those of the film's equilibria with its two neighbouring solids. In rev-vdW-DF2's tests of this slab with Cl, CO and an adatom, a finer k-mesh than the energies' moved an energy of adsorption by up to 0.01 eV (0.8%), a wider cell (where the site was the same) by 0.008 eV (0.5%), and more held layers by 0.01 eV (0.7%), where the percentages are of those energies' mean size. By rev-vdW-DF2's static energies this ending would take up more Si even at the film's Si-poor limit, so a lone fragment here binds to a face that would probably be partly covered. The film is taken to be this form of the crystal, though it may grow in another, or be amorphous.", "method": "Plane-wave PAW DFT in our DFT code. rev-vdW-DF2 made the structures and vibrations, from starts that learned potentials proposed, and r²SCAN+rVV10, optB88-vdW and RPBE are single points on those structures. optB88-vdW is close kin to rev-vdW-DF2, so their agreement shows little, and RPBE has no dispersion, so it binds large fragments too weakly. A star marks what is adsorbed. Each fragment is alone in its cell on a clean face, where a film that grows is crowded and rough. Energies are electronic, with no zero-point energy unless they say so. The slab is Ti24Si48, with its lowest 36 atoms held, in a cell of 1.11 nm² by 25 Å, with a dipole correction. Its k-mesh is 2×2 shifted for structures and 3×3 shifted for energies, which are extrapolated from a Gaussian smearing of 0.2 eV. Each energy had a search for lower electronic states. rev-vdW-DF2's also tested for a magnet, and the other methods have spin only where it found one. Wavenumbers are with the slab held still, so by the reduced mass the stretch of a bond to one of its atoms is too low, by up to about half where that atom is much the lighter. Reactants and products are each at their lowest found, and apart, from runs that aren't among those timed here. Atoms count as bonded within 1.22 times the sum of their covalent radii plus 0.1 Å, and hollows of different stacking aren't told apart.", "search": "The learned potential PET-MAD began 18 scans and 40 guesses with the bonds half made, and refined the lowest, which it also tried at 24 other places. Another learned potential climbed from 32 copies of the lowest tops. DFT tried 3 of the lowest paths, and a lower one may exist. Moves between sites and conformers are taken to be faster than the step. One calculator jumped between all these structures, which is the likely cause of any warning on its trajectory's energy.", "known_errors": ["Against 15 barriers of small molecules on Ru, Rh, Ir and NiAl, derived from measurements (three are those of functionals that match molecular beams, one of them RPBE), the mean absolute error was 0.41 eV (46% of the mean size) in rev-vdW-DF2, 0.50 (55%) in r²SCAN+rVV10, 0.35 (39%) in optB88-vdW and 0.16 (18%) in RPBE. On average rev-vdW-DF2 put the 7 from the gas 0.56 eV (77%) too low, the 5 splittings on the surface 0.29 eV (31%) too low and the 3 recombinations 0.28 eV (22%) too high. In rev-vdW-DF2, 29 differences between them of over 0.2 eV (0.87 on average) were 58% off, and 86% had the right sign. So rev-vdW-DF2 missed our pass mark (0.2 eV and 25%, with differences under 50% off and 85% right in sign). RPBE met it. Trends between faces are barely tested. No measured case had a halogen, a precursor or a large ligand, or was on Mo or a silicide.", "In all 26 whole reactions that were checked against tabulated enthalpies (of metal halides, carbonyls and RuO₄), all four methods put the way from the gaseous precursor to the film too far uphill, by a mean 1.6 to 1.9 eV a molecule (47% to 57% of the mean size). Their spread doesn't show this error, and how it's shared among the steps is unknown.", "A random 162 steps were searched again on PET-MAD alone, about three times as hard and from another seed. In rev-vdW-DF2 its top was over 0.1 eV lower (about 14% of a typical barrier) in 24, and that much higher in 11. Only 10 of the lower ones were converged saddles that lead to the products, and those were at most 0.5 eV lower.", "As a test of the program alone, VASP made r²SCAN+rVV10 single points on the same structures for 1099 steps of smaller fragments without spin. Its barriers differed from our DFT code's by a mean 0.004 eV (0.6% of their mean size), and by at most 0.03."], "outcome": "The top is a saddle that was converged on DFT's forces, with a negative curvature along its mode. DFT relaxations from its two sides gave the structures before and after it. Those could stop at 0.05 eV/Å, so either may be a shelf and no true minimum.", "top_above_the_reactants_eV": {"rev-vdW-DF2": 0.56, "r²SCAN+rVV10": 0.61, "optB88-vdW": 0.51, "RPBE": 0.26, "range": "0.35 eV, 72% of their mean size (0.10 eV without RPBE)"}, "reaction_energy_eV": {"rev-vdW-DF2": -0.56, "r²SCAN+rVV10": -0.63, "optB88-vdW": -0.64, "RPBE": -0.88, "range": "0.32 eV, 47% of their mean size (0.08 eV without RPBE)", "signs": "agree"}, "rates": {"about": "By transition-state theory, at kT/h over the highest in free energy of the top and the two sides, with no tunnelling, diffusion or count of equivalent paths. Where two fragments meet, a constant is per site, and is to be multiplied by both coverages. The adsorbate's atoms vibrate harmonically on a rigid slab, with imaginary modes and those under 50 cm⁻¹ raised to that, which understates the entropy of what is loosely bound.", "°C": [200, 300, 400], "forward": {"rev-vdW-DF2_zero_point_change_to_the_top_eV": 0.02, "rev-vdW-DF2_prefactor_over_the_top_at_300_°C_per_s": "3.8e+12", "log10_rate_constant_per_s": {"rev-vdW-DF2": [6.5, 7.5, 8.2], "r²SCAN+rVV10": [5.9, 7.1, 7.9], "optB88-vdW": [6.9, 7.9, 8.6], "RPBE": [9.6, 10.1, 10.5], "range": [3.7, 3.0, 2.6], "range_without_RPBE": [1.0, 0.8, 0.7]}}, "backward": {"rev-vdW-DF2_zero_point_change_to_the_top_eV": 0.02, "rev-vdW-DF2_prefactor_over_the_top_at_300_°C_per_s": "1.2e+12", "log10_rate_constant_per_s": {"rev-vdW-DF2": [-0.1, 2.0, 3.5], "r²SCAN+rVV10": [-1.3, 1.0, 2.7], "optB88-vdW": [-0.3, 1.8, 3.3], "RPBE": [-0.3, 1.9, 3.4], "range": [1.2, 1.0, 0.8], "range_without_RPBE": [1.2, 1.0, 0.8]}}}, "in_rev-vdW-DF2": {"apart": {"Ti(CH2)Cl3*": "Ti to 2 Si and 3 Ti; C to 1 Si and 2 Ti; Cl to 1 Ti (×3)", "TiCl3*": "Ti to 3 Si and 2 Ti; Cl to 1 Ti (×2)", "CH2*": "C to 1 Si and 2 Ti; H to 1 Ti"}, "along_the_path": {"before": {"eV_against_the_top_on_the_structures_mesh": -0.19, "parting_Ti1–C2_Å": 2.38, "bonded": "Ti to 2 Si and 3 Ti; C to 2 Si and 1 Ti; H to 1 Ti; Cl to 1 Ti (×2)"}, "top": {"eV_against_the_top_on_the_structures_mesh": 0.0, "parting_Ti1–C2_Å": 3.13, "bonded": "Ti to 2 Si and 2 Ti; C to 2 Si and 1 Ti; H to 1 Ti; Cl to 1 Ti (×2)"}, "after": {"eV_against_the_top_on_the_structures_mesh": -0.21, "parting_Ti1–C2_Å": 4.17, "bonded": "Ti to 3 Si and 2 Ti; C to 2 Si and 1 Ti; H to 1 Ti; Cl to 1 Ti (×2)"}}, "at_the_top": {"bonds_to_the_slab_Å": {"Ti1–Si(s)": [2.55, 2.81], "Ti1–Ti(s)": [3.05, 3.18], "C2–Si(s)": [1.94, 2.0], "C2–Ti(s)": [2.34], "H3–Ti(s)": [2.14], "Cl6–Ti(s)": [2.4], "Cl7–Ti(s)": [2.38]}, "own_bonds_Å": {"C2–H3": 1.13, "C2–H4": 1.1, "Ti1–Cl5": 2.26, "Ti1–Cl6": 2.34, "Ti1–Cl7": 2.39}, "bader_charge_e": -1.55, "bader_charges_e": {"Ti1": 1.53, "C2": -1.35, "H3": -0.01, "H4": 0.11, "Cl5": -0.57, "Cl6": -0.63, "Cl7": -0.65}, "work_function_eV": {"clean": 4.38, "with_it": 4.95}, "d_band_centre_of_the_bonded_atoms_when_clean_eV": 1.04, "largest_move_of_a_slab_atom_Å": 0.19, "wavenumbers_cm-1": "44i 51 74 86 99 135 169 222 229 251 289 337 388 416 508 533 746 872 1347 2645 3030", "structure_Å": "Ti1 0.00 0.00 1.86; C2 2.01 -2.31 1.21; H3 2.56 -1.37 1.49; H4 1.79 -2.75 2.19; Cl5 0.69 -1.00 3.77; Cl6 -2.26 -0.37 2.33; Cl7 1.16 2.03 2.36; Si(s) -0.05 0.18 -0.68; Ti(s) -2.20 -1.05 0.02; Ti(s) 1.47 2.12 0.00; Si(s) 0.31 -2.22 0.17; Ti(s) 2.40 -0.87 -0.59; Si(s) 3.00 -3.46 0.00"}}, "run_times": ["a search for a fragment's poses with the learned potential PET-MAD (79 atoms): 553 s on 16 vCPUs (AMD EPYC).", "a search for a step's saddles with the learned potential PET-MAD (79 atoms): 648 s on 16 vCPUs (AMD EPYC).", "rev-vdW-DF2 search for a saddle and its ends in our DFT code, with the learned potential PET-MAD choosing the steps (79 atoms): 1,018 s on 16 vCPUs (Intel Xeon).", "rev-vdW-DF2 relaxation of a slab in our DFT code (72 atoms): 31 s on 16 vCPUs (AMD EPYC).", "rev-vdW-DF2 single point on a slab in our DFT code, with a search for lower electronic states, 3 runs (72 to 79 atoms): 14 to 344 s each on 16 vCPUs (AMD EPYC).", "r²SCAN+rVV10 single point on a slab in our DFT code, with a search for lower electronic states, 2 runs (72 to 79 atoms): 104 to 238 s each on 16 vCPUs (AMD EPYC, Intel Xeon).", "optB88-vdW single point on a slab in our DFT code, with a search for lower electronic states, 2 runs (72 to 79 atoms): 31 to 63 s each on 16 vCPUs (AMD EPYC, Intel Xeon).", "RPBE single point on a slab in our DFT code, with a search for lower electronic states, 2 runs (72 to 79 atoms): 40 to 50 s each on 16 vCPUs (AMD EPYC, Intel Xeon).", "searches for saddles and their ends with a learned potential, and not DFT (79 atoms): 23 s on one shared H100.", "rev-vdW-DF2 force constants of an adsorbate by finite differences in our DFT code, 2 runs (79 atoms): 187 to 269 s each on 16 vCPUs (AMD EPYC)."]}